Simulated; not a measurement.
{"formula": "FePd6Au2", "space_group": "C2/m", "property": "electric field gradients and quadrupole couplings", "method": {"name": "r²SCAN", "program": "our DFT code", "known_error": "These runs use our DFT code's usual PAW data, as the ground state did."}, "notes": ["The gradients are for atoms at rest. Vzz is the tensor's principal value of largest size. A coupling is the size of eQVzz/h, for the isotope's tabulated quadrupole moment Q (Stone, IAEA, INDC(NDS)-0833, 2021). A site's number counts its element's sites in the structure's order.", "Spin–orbit coupling is left out, which can move the gradients at and beside Au. In our tests it moved some heavy elements' by next to nothing, and Bi's in Bi₂Se₃ by over half.", "The gradients are those of the magnetic state, whose order, uneven filling of the orbitals or slight distortion can give a site a gradient or an asymmetry that the structure's symmetry forbids. Where it makes a site's atoms differ, the largest is given. An NQR line leaves out the hyperfine field of that order, which would split it.", "The remaining notes are on the crystal's structure and ground state.", "r²SCAN puts the magnetic metals Cr, Fe and Co too low in energy beside many of their compounds, so one that has been made can seem unstable, most of all where that element is among its competing phases.", "r²SCAN can give a metal moments that are too large, or that the real one lacks, and can choose the wrong order."], "caution": "Some of these results are doubtful; see the notes after them.", "structure": {"cell": {"a": 8.744, "b": 3.96, "c": 8.309, "beta": 107.43}, "sites": [["Fe", "2a", 0, 0, 0], ["Pd", "4i", 0.0005, 0, 0.6722], ["Pd", "4i", 0.3346, 0, 0.1074], ["Pd", "4i", 0.335, 0, 0.4446], ["Au", "4i", 0.3343, 0, 0.7793]], "relaxed_in": "r²SCAN", "starting_structure": "a calculated one from the Alexandria database"}, "values": {"sites": {"Fe": {"Vzz_1e21_V_per_m2": -1.96, "asymmetry": 0.58}, "Pd1": {"Vzz_1e21_V_per_m2": 3.98, "asymmetry": 0.11, "isotope": "105Pd", "quadrupole_coupling_size_MHz": 63.4, "highest_NQR_line_MHz": 19.0}, "Pd2": {"Vzz_1e21_V_per_m2": 2.25, "asymmetry": 0.63, "isotope": "105Pd", "quadrupole_coupling_size_MHz": 35.9, "highest_NQR_line_MHz": 10.1}, "Pd3": {"Vzz_1e21_V_per_m2": -1.55, "asymmetry": 0.69, "isotope": "105Pd", "quadrupole_coupling_size_MHz": 24.8, "highest_NQR_line_MHz": 6.9}, "Au": {"Vzz_1e21_V_per_m2": -5.82, "asymmetry": 0.16, "Vzz_axis": "at 41° to its shortest bond (to Pd)", "isotope": "197Au", "quadrupole_coupling_size_MHz": 77.0, "highest_NQR_line_MHz": 38.6}}}, "ground_state": {"method": "r²SCAN", "program": "our DFT code", "energy_above_hull_meV_per_atom": 19, "magnetic_order": "ferromagnetic"}, "notes_on_the_results": {"notes": ["By Löwdin's projections in our DFT code, Au's d orbitals hold 9.70 electrons, and dxy + dx²−y² − (dxz + dyz)/2 − dz² is −0.01, with z along the axis of Vzz. These counts move charge from anions to cations, so they compare only between sites with like neighbours, and to about 0.03 electron. A positive imbalance makes Vzz more positive, but uneven p orbitals, which aren't counted, often outweigh it.", "The gradient at Pd1, Pd2 and Pd3 is what is left of large parts that cancel. In our repeats of gradients over 0.3 × 10²¹ V/m² that passed our other checks, our DFT code's and VASP's sizes differed by over a quarter at 3 of 36 sites of Pd.", "The gradient at Au is less sure than the known error says. Those of linear gold(I) were 11 to 38% too small, and those of square-planar gold(III) up to 1.9 mm/s off, most of all where the measured one is near zero.", "At Fe, Pd1, Pd2 and Pd3, a coarser mesh of k-points may change the gradient by up to a quarter, or by 0.04 × 10²¹ V/m² where it is small."]}, "run_times": {"this_property": ["Our DFT code, r²SCAN single point with electric field gradients (9 atoms, 3,072 k-points, spin-polarised): 5.0 min on 16 vCPUs (Intel Xeon).", "Our DFT code, r²SCAN single point with electric field gradients on a coarser k-mesh as a check (9 atoms, 1,512 k-points, spin-polarised): 2.3 min on 16 vCPUs (Intel Xeon).", "Our DFT code, r²SCAN single point (9 atoms, 784 k-points, spin-polarised): 71 s on 16 vCPUs (AMD EPYC).", "Together these used 2.3 vCPU-hours."]}}